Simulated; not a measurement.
{"title": "A matched pair for the selective deposition of Mo: Mo(cht)(CO)₃, with no inhibitor, on W(110) and on Si₃N₄", "precursor": "Mo(cht)(CO)₃ [tricarbonyl(cycloheptatriene)molybdenum]", "co-reactant": "H₂ [hydrogen]", "series": ["Selective deposition: each precursor, with no inhibitor, on two surfaces. The first is bare W(110), and the second is amorphous Si₃N₄ with 4.3 NH₂ and 4.3 NH per nm²"], "method": "Plane-wave PAW DFT, on periodic slabs. Learned potentials quenched any glass and proposed the poses and paths, and r²SCAN+rVV10 refined the lowest, so it gives the structures, bond lengths and charges. The other functionals' energies are single points on those structures, with hybrids only where the slab has a gap. A lower pose or path may exist, and only a few sorts of first reaction were searched.", "known_errors": "Such calculations failed our test of whether they predict a measured selectivity. A kinetic rule, which we fixed beforehand, turned their energies into a call of growth on one surface, on the other, or with no selectivity. It was right for 22 of 50 published cases (44%), where always saying “no selectivity” is right for 25. Of the 25 selective cases it got 6 and had 3 backwards, and it called 9 of the other 25 selective. Where all the functionals agreed it was right for 19 of 38. On 24 further cases it got 11, as does that same guess. This tests the slabs, the energies and that rule together, and says nothing of any one energy's accuracy. The simpler comparisons of rates that are given here weren't tested themselves, and neither they nor the methods' agreement should be read as a forecast of whether or where a film grows. Each surface is one small, ideal patch, which is taken to stay as it is. A rate is that of the most reactive site that was found, however scarce, so a face with few such sites can seem as reactive as one with many. Steps, grain boundaries, dirt, later reactions, the precursor's decomposition in the gas and the growth of nuclei are left out, so a ratio of first steps' rates isn't a film's selectivity. This method's transition states missed our check against measurements: r²SCAN+rVV10 put 18 of 19, mostly of small molecules on silicon and metals, lower against the gas than experiments do, and was off by 0.38 eV on average (76% of their mean size, or 3.7 decades in a rate at 250 °C), and rev-vdW-DF2 by 0.30 eV (59%). A second check judged r²SCAN+rVV10's mean errors by pass marks that we fixed beforehand. Its measurements are mostly of small molecules, and its desorptions mostly of weakly bound ones, near 200 K. The 55 free-energy barriers to desorption from metals were 22% off, mostly too high, which passes, but is no better than guessing one value for all (rev-vdW-DF2 was 30% off, mostly too low, and misses). Without Au and Ag r²SCAN+rVV10's error is 32%, which would miss. The 31 on bare oxides and graphite were 18% off, which passes (rev-vdW-DF2 was 29% off, and misses). The 20 prefactors of desorption were 1.5 decades off, mostly too high, which only just passes, but is no better than guessing one value for all. The 16 free-energy barriers to a first reaction on metals were 26% off, mostly too low, which misses (rev-vdW-DF2 was 26% off, mostly too low, and misses). The 14 free-energy barriers to a layer's decomposition on metals were 51% off, mostly too high, which misses, and is no better than guessing one value for all (rev-vdW-DF2 was 50% off, and misses). The worst was four times too high, in a perfect layer that left its fragments no free site, and 3 more layers gave no value. The 10 chances that a precursor reacts at a collision were 4.2 decades off, too high in 8, which misses, and is no better than guessing one value for all (rev-vdW-DF2 was 4.0 decades off, too high in 8, and misses). About half of those references are our estimates from the dose that saturates a face, whereas the calculation is for its best site. The 12 chances that H₂ or CH₄ reacts at a collision with a metal were 1.6 decades off, too high in 12, which passes (rev-vdW-DF2 was 1.0 decades off, too high in 10, and passes). The 43 full layers' densities were 27% off, which misses. On metals the outcome was right for 42 of 43 molecules that react on heating, and 18 of 27 that leave whole, which misses. Another 5 of its slowest cases hadn't ended. No rate was checked for a precursor of Mo, Ru or Hf, on a native oxide, or for any precursor on a layer. The Si₃N₄ slab isn't in its lowest form. The values here count from the slab as it was prepared, unless they say otherwise.", "definitions": "Energies are electronic ones, in eV, with no zero-point term. A binding energy, a top and a reaction energy count from the surface and the molecule apart, and are negative where they lie lower. A reaction's top is its highest saddle, or what stands in for one, and its products may lie higher still. Its barrier is that top above the whole molecule's bound state, as it's given. No barrier was searched between that state and the gas or a path's start, so the desorption barrier is taken as the binding's size. A reaction's values are those of the site where its path was followed, and its product may lie lower at another. A table of the fastest reaction's rates takes each method's own fastest at each temperature. A star marks what is bound to the surface, and ·H a molecule or ligand that has taken up a hydrogen.", "rates": {"about": "Rates are by transition-state theory, from each named method's energies on r²SCAN+rVV10's structures, with a value for each temperature. The spread is the range of the methods' logarithms. rev-vdW-DF2 and optB88-vdW are close kin, so their agreement shows little. Gases are ideal, with their translation, rigid rotation, symmetry number and spin. Calculated vibrations are r²SCAN+rVV10's harmonic ones, of the whole molecule and of the surface's light atoms that it engages. A small imaginary one counts as real, and any under 50 cm⁻¹ is raised to that. Estimated vibrations come from a rule of ours, which turns a gas's rigid motions into soft vibrations and is fitted to calculated ones, so their prefactors are only typical ones. On 919 calculated states, most of them outside that fit, it misses the free energy's thermal part by 12% on average (about 13-fold in a rate at 280 °C), and by far more with bulky ligands, so it's shifted to match a like calculated state where there is one. Where H₂ meets a precursor's fragment, the estimate for a top or an added product is instead the median of the like calculated ones, which misses those by 7% on average. Every site is taken to cover 0.2 nm², to match the calculated one, to ignore its neighbours and to trap each molecule that strikes it while it's empty. Desorption follows from that by detailed balance. “At once” marks a constant over kT/h, about 10¹³ s⁻¹, where this theory fails and no spread is given. A reaction's rate is how fast an unreacted site is converted for good, if that were its only reaction. A product can fall back until its by-product leaves, or until a further step uses it up, which is assumed to take a second. Only the time that a site spends unreacted is counted, so a rate can exceed that step's. An H atom that splits off an arriving molecule on a metal is assumed not to return. The rate includes the wait for a molecule, so it can't exceed the collisions, and methods that all reach that limit may still differ on the barrier. Tunnelling, other conformers and a weakly bound molecule's free gliding are left out, so the spread isn't the whole error. These are single steps on an ideal face, and not rates of growth.", "celsius": [150, 250, 350], "pressures_Pa": {"precursor": 10, "co-reactant": 100}}, "surfaces": {"W(110)": {"is": "bare W(110)", "work_function_eV": {"r²SCAN+rVV10": 4.99}}, "Si₃N₄": {"is": "amorphous Si₃N₄ with 4.3 NH₂ and 4.3 NH per nm²", "note": "This is one patch of 1.2 nm² of one glass, whose sites differ from each other and from other patches'. Its top has tetrahedra that share an edge, which may be unusually reactive.", "slab's_band_edges_from_the_vacuum_eV": {"r²SCAN+rVV10": {"highest_filled": -4.53, "lowest_empty": -0.76}, "HSE06-D3(BJ)": {"highest_filled": -5.15, "lowest_empty": -0.75}}}}, "precursor_on_the_clean_surfaces": {"W(110)": {"cell": "1.13 nm², 64 atoms before the gas, 3×3 k-points and 540 eV", "doubts": ["Some of these results are doubtful; see the notes after them."], "whole_molecule": {"held_by": "4 bonds between its Mo and the face's W, 9 bonds between its C and the face's W and 3 bonds between its O and the face's W", "shortest_distances_Å": {"its Mo to the face's W": 2.71, "its C to the face's W": 2.13, "its O to the face's W": 2.07}, "its_most_stretched_bond": "Mo–C, by 55%", "bader_charge_of_the_bound_molecule_e": -2.95, "binding_energy_eV": {"r²SCAN+rVV10": -6.57, "rev-vdW-DF2": -5.75, "optB88-vdW": -5.32, "spread": "1.25 eV (19%)"}, "vibrations": "calculated", "desorption": {"log10_prefactor_per_second_at_250_C": 21.5, "log10_rate_constant_per_second": {"r²SCAN+rVV10": [-58.3, -43.1, -32.7], "rev-vdW-DF2": [-48.5, -35.1, -26.1], "optB88-vdW": [-43.4, -31.0, -22.6], "spread": [14.9, 12.1, 10.1]}}}, "fastest_reaction_by_r²SCAN+rVV10_at_250_C": {"equation": "Mo(cht)(CO)₃ → C₁₀H₇MoO₃* + H*, by C–H scission", "doubts": ["Some of these results are doubtful; see the notes after them."], "sort": "scission of one of its C–H bonds", "lengths_at_its_top_Å": {"C–H, parting": 1.54}, "bader_charge_of_the_gas's_atoms_at_its_end_e": -4.06, "barrier_eV": {"r²SCAN+rVV10": 0.46, "rev-vdW-DF2": 0.5, "optB88-vdW": 0.61, "spread": "0.15 eV (33%)"}, "top_eV": {"r²SCAN+rVV10": -6.11, "rev-vdW-DF2": -5.25, "optB88-vdW": -4.71, "spread": "1.40 eV (23%)"}, "reaction_energy_eV": {"r²SCAN+rVV10": -7.28, "rev-vdW-DF2": -6.3, "optB88-vdW": -5.76, "spread": "1.52 eV (21%)"}, "vibrations": "calculated", "log10_prefactor_per_second_at_250_C": 12.9, "notes_on_the_results": {"doubts": ["Its reaction energy is that of a lower form of the product, to which no way was calculated."]}}, "log10_rate_of_the_fastest_reaction_per_site_per_second": {"r²SCAN+rVV10": [4.2, 4.1, 4.1], "rev-vdW-DF2": [4.2, 4.1, 4.1], "optB88-vdW": [4.2, 4.1, 4.1], "spread": [0.0, 0.0, 0.0]}, "other_reactions": [{"equation": "Mo(cht)(CO)₃ → Mo(cht)(CO)₂* + CO*", "doubts": ["Some of these results are doubtful; see the notes after them."], "r²SCAN+rVV10": {"top_eV": -6.07, "reaction_energy_eV": -6.89}, "notes_on_the_results": {"doubts": ["At 250 °C its product mostly falls back.", "Its reaction energy is that of a lower form of the product, to which no way was calculated."]}}], "notes_on_the_results": {"doubts": ["The bound molecule has a bond far longer than in the gas (Mo–C, by 55%), so it's only loosely called whole. Its binding, and the barriers that count from it, are those of a molecule that has already opened or partly come apart."]}}}, "co_reactant_on_the_clean_surface": {"W(110)": {"cell": "1.13 nm², 64 atoms before the gas, 3×3 k-points and 510 eV", "doubts": ["Some of these results are doubtful; see the notes after them."], "whole_molecule": {"held_by": "2 bonds between its H and the face's W", "shortest_distances_Å": {"its H to the face's W": 1.87}, "its_most_stretched_bond": "H–H, by 21%", "bader_charge_of_the_bound_molecule_e": -0.18, "binding_energy_eV": {"r²SCAN+rVV10": -0.57, "rev-vdW-DF2": -0.42, "optB88-vdW": -0.35, "spread": "0.22 eV (39%)"}, "vibrations": "calculated", "desorption": {"log10_prefactor_per_second_at_250_C": 14.7, "log10_rate_constant_per_second": {"r²SCAN+rVV10": [8.5, 9.7, 10.5], "rev-vdW-DF2": [10.3, 11.1, 11.7], "optB88-vdW": [11.1, 11.8, 12.3], "spread": [2.6, 2.1, 1.8]}}}, "fastest_reaction_by_r²SCAN+rVV10_at_250_C": {"equation": "H₂ → H* + H*", "sort": "scission of its H–H bond", "lengths_at_its_top_Å": {"H–H, parting": 1.04}, "bader_charge_of_the_gas's_atoms_at_its_end_e": -0.98, "barrier_eV": {"r²SCAN+rVV10": 0.03, "rev-vdW-DF2": 0.04, "optB88-vdW": 0.05, "spread": "0.02 eV"}, "top_eV": {"r²SCAN+rVV10": -0.55, "rev-vdW-DF2": -0.38, "optB88-vdW": -0.3, "spread": "0.25 eV (45%)"}, "reaction_energy_eV": {"r²SCAN+rVV10": -1.77, "rev-vdW-DF2": -1.44, "optB88-vdW": -1.34, "spread": "0.43 eV (24%)"}, "vibrations": "calculated"}, "log10_rate_of_the_fastest_reaction_per_site_per_second": {"r²SCAN+rVV10": [6.3, 6.2, 6.2], "rev-vdW-DF2": [6.3, 6.2, 6.1], "optB88-vdW": [6.2, 6.2, 6.1], "spread": [0.1, 0.0, 0.1]}, "notes_on_the_results": {"doubts": ["The bound molecule has a bond far longer than in the gas (H–H, by 21%), so it's only loosely called whole."]}}}, "co_reactant_on_what_the_precursor_leaves_at_250_C": {"Si₃N₄": {"the_fragment": "It's the product of Mo(cht)(CO)₃ → Mo(cht)(CO)₂* + CO. The fragment is taken as given. By r²SCAN+rVV10 at 250 °C and 10 Pa it forms at 10^-7.9 s⁻¹ for each site. An atom that is called the face's may be the fragment's.", "cell": "1.16 nm², 125 atoms before the gas, 1×1 k-points and 540 eV", "whole_molecule": {"held_by": "no bond or hydrogen bond, going by distances", "shortest_distances_Å": {"its H to the face's O": 2.68}, "bader_charge_of_the_bound_molecule_e": 0.0, "binding_energy_eV": {"r²SCAN+rVV10": -0.08, "rev-vdW-DF2": -0.08, "optB88-vdW": -0.1, "HSE06-D3(BJ)": -0.09, "ωB97M-V": -0.09, "spread": "0.02 eV"}, "vibrations": "calculated", "desorption": {"log10_rate_constant_per_second": {"r²SCAN+rVV10": ["at once", "at once", "at once"], "rev-vdW-DF2": ["at once", "at once", "at once"], "optB88-vdW": [12.9, 13.0, 13.0], "HSE06-D3(BJ)": ["at once", "at once", 13.1], "ωB97M-V": ["at once", "at once", 13.1]}}}, "fastest_reaction_by_r²SCAN+rVV10_at_250_C": {"equation": "Mo(cht)(CO)₂* + H₂ → Mo(cht)(CO)₂(H₂), which leaves the face", "sort": "displacement of the whole fragment from the face", "lengths_at_its_top_Å": {"Mo–N, parting": 2.89, "Mo–H, forming": 2.32}, "barrier_eV": {"r²SCAN+rVV10": 1.01, "rev-vdW-DF2": 1.05, "optB88-vdW": 1.05, "HSE06-D3(BJ)": 1.05, "ωB97M-V": 0.98, "spread": "0.07 eV (7%)"}, "top_eV": {"r²SCAN+rVV10": 0.93, "rev-vdW-DF2": 0.97, "optB88-vdW": 0.95, "HSE06-D3(BJ)": 0.96, "ωB97M-V": 0.89, "spread": "0.08 eV (9%)"}, "reaction_energy_with_the_by_product_in_the_gas_eV": {"r²SCAN+rVV10": 1.15, "rev-vdW-DF2": 1.08, "optB88-vdW": 1.32, "HSE06-D3(BJ)": 1.24, "ωB97M-V": 1.11, "spread": "0.24 eV (21%)"}, "desorption_barrier_of_the_by_product_eV": {"r²SCAN+rVV10": 0.9, "rev-vdW-DF2": 0.8, "optB88-vdW": 1.02, "HSE06-D3(BJ)": 1.01, "ωB97M-V": 0.96, "spread": "0.22 eV (24%)"}, "vibrations": "calculated", "log10_prefactor_per_second_at_250_C": 12.0, "notes_on_the_results": {"doubts": ["A path with a saddle 0.50 eV lower was passed over, for its poorer product or its other stages."]}}, "log10_rate_of_the_fastest_reaction_per_site_per_second": {"r²SCAN+rVV10": [-7.0, -4.7, -3.2], "rev-vdW-DF2": [-7.5, -5.1, -3.5], "optB88-vdW": [-7.2, -4.9, -3.3], "HSE06-D3(BJ)": [-7.4, -5.0, -3.4], "ωB97M-V": [-6.5, -4.3, -2.8], "spread": [1.0, 0.8, 0.7]}, "other_reactions": [{"equation": "Mo(cht)(CO)₂* + H₂ → MoH(cht)(CO)₂* + H*, with that H on an atom that held the fragment", "r²SCAN+rVV10": {"top_eV": 0.95}, "notes_on_the_results": {"doubts": ["At 250 °C its product mostly falls back.", "At its path's end the fragment's metal has lost its last bond to the face, which the equation doesn't show.", "A path with a saddle 0.13 eV lower was passed over, for its poorer product or its other stages."]}}, {"equation": "Mo(cht)(CO)₂* + H₂ → MoH(CO)₂(cht·H)*", "doubts": ["Some of these results are doubtful; see the notes after them."], "r²SCAN+rVV10": {"top_eV": 1.14, "reaction_energy_eV": 0.25}, "notes_on_the_results": {"doubts": ["At 250 °C its product mostly falls back.", "A path with a saddle 0.27 eV lower was passed over, for its poorer product or its other stages.", "Its reaction energy is that of a lower form of the product, to which no way was calculated."]}}, {"equation": "Mo(cht)(CO)₂* + H₂ → Mo(cht)(CO)(H₂)* + CO", "r²SCAN+rVV10": {"top_eV": 1.92, "reaction_energy_with_the_by_product_in_the_gas_eV": 1.48}}]}}, "comparison": {"about": "These are calculated steps on ideal slabs, and no forecast of whether or where a film grows, even where the methods agree. A rule that we built on such steps called 22 of 50 published cases of selective deposition rightly (44%), where always saying “no selectivity” gets 25. What follows comes from the same states as the rates above. The precursor's uptake is how often an empty site gains it for at least a second. Where the bound molecule stays that long, every collision is assumed to count, less any that a calculated saddle before that state turns back. Otherwise it's the collisions times the chance of its likeliest reaction that leaves its central atom there. It has a range where a product can fall back or carry that atom off, or where the whole molecule, if it ignored its neighbours, would fill most sites but leaves within a second, as the further step that uses that state up takes a second or no time. Where r²SCAN+rVV10 has a by-product leave within that second, its calculated exit is the further step, and gives no range.", "log10_of_the_precursor's_uptake_on_W(110)_over_that_on_Si₃N₄": {"r²SCAN+rVV10": ["6.9 to 13.5", "6.8 to 12.0", "6.7 to 11.0"], "rev-vdW-DF2": ["7.5 to 15.4", "7.3 to 13.5", "7.2 to 12.2"], "optB88-vdW": ["4.8 to 12.3", "5.1 to 11.0", "5.3 to 10.1"], "spread": [3.1, 2.5, 2.1]}, "at_250_C": "By r²SCAN+rVV10, on W(110) the precursor binds by 6.6 eV and stays, and is assumed to be taken up at every collision, which is an upper limit, as any barrier on its way in is left out. On W(110) its bound state already has a bond far longer than in the gas, and so is partly reacted. On Si₃N₄ the precursor is taken up by reacting (Mo(cht)(CO)₃ → Mo(cht)(CO)₂* + CO), at about 10^-8 s⁻¹, or at very roughly 10^-3 s⁻¹ if the product of another path (N–H* + Mo(cht)(CO)₃ → N–Mo(CO)₃(cht·H)*), which can fall back, is used up at once. Its calculated uptake is at least tenfold faster on W(110) by all 3 methods."}, "run_times": {"about": "Measured hours of all the calculations that this pair draws on, most of which other records share. A card is a GPU.", "programs": ["dft", "dft", "PET-MAD-S 1.6.0", "simple-dftd3 1.7"], "r²SCAN+rVV10": {"core_hours": 1010.8, "card_hours": 0.48}, "rev-vdW-DF2": {"core_hours": 47.12}, "optB88-vdW": {"core_hours": 44.86}, "HSE06-D3(BJ)": {"core_hours": 26.81, "card_hours": 0.05}, "ωB97M-V": {"core_hours": 175.41, "card_hours": 0.11}, "searches, and other runs": {"core_hours": 322.69, "card_hours": 0.28}}}